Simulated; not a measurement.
{"formula": "Al(IO3)3", "space_group": "P6_3", "property": "Seebeck coefficient against doping and temperature", "of": {"carriers": "electrons"}, "method": {"name": "Boltzmann equation at a constant relaxation time, on HSE06's bands with spin–orbit coupling, as our own script fitted them to its levels and r²SCAN's", "program": "The DFT code and BoltzTraP2 26.3.1", "known_error": "In our only tests with gaps over 1 eV in r²SCAN, on three oxides and TiCoSb, whose gaps reach 2.2 eV, it fell short of all 14 measured coefficients, typically by a third."}, "notes": ["BoltzTraP2 interpolated the bands from 36 k-points that symmetry leaves distinct, and misses further points near the edges by about 4 meV.", "Each mass is that of one parabolic band with as many electrons and the same conductivity or Seebeck coefficient.", "The values without an axis are for grains of all orientations side by side.", "While one sign of carrier conducts, the coefficient depends on how the relaxation time changes with energy, and not on its length. The second set of values has scattering in proportion to the density of states, which in doped crystals missed measurements by more, nearly always falling short, and sometimes had the wrong sign.", "The highest power factor is sought among the dopings of 10¹⁷ to 10²¹ per cm³ that give the coefficient the carriers' own sign, and leave the Fermi level within 0.5 eV of the gap.", "Doping only moves the Fermi level in the static crystal's bands, which is crude at 10²¹ per cm³. Phonon drag and polarons are left out, and whether the crystal can be so doped or so heated isn't calculated.", "The remaining notes are on the crystal's structure and ground state.", "The gap in r²SCAN is typically 20 to 30% too narrow, by our tests."], "values": {"net_doping_per_cm3": [1e+18, 1e+19, 1e+20, 1e+21], "seebeck_coefficient_microvolt_per_K": {"300 K": [-490, -296, -134, -51], "600 K": [-632, -435, -247, -99], "900 K": [-709, -511, -316, -142]}, "seebeck_coefficient_with_scattering_by_density_of_states_microvolt_per_K": {"300 K": [-430, -234, -58, 69], "600 K": [-544, -346, -153, 18], "900 K": [-616, -418, -221, -35]}, "seebeck_coefficient_by_axis_microvolt_per_K": {"a": {"300 K": [-488, -294, -129, -36], "600 K": [-621, -424, -236, -87], "900 K": [-698, -500, -305, -132]}, "c": {"300 K": [-494, -300, -144, -68], "600 K": [-648, -451, -265, -115], "900 K": [-724, -526, -332, -155]}}, "conductivity_over_relaxation_time_1e18_per_ohm_m_s": {"300 K": [0.025, 0.25, 2.0, 7.7], "600 K": [0.012, 0.12, 1.0, 5.7], "900 K": [0.0065, 0.065, 0.62, 4.4]}, "conductivity_over_relaxation_time_by_axis_1e18_per_ohm_m_s": {"a": {"300 K": [0.024, 0.24, 2.0, 6.3], "600 K": [0.011, 0.11, 0.94, 4.7], "900 K": [0.0057, 0.056, 0.53, 3.6]}, "c": {"300 K": [0.027, 0.27, 2.2, 10], "600 K": [0.014, 0.14, 1.2, 7.7], "900 K": [0.0082, 0.082, 0.79, 6.0]}}, "fermi_level_above_the_conduction_band_bottom_eV": {"300 K": [-0.08, -0.02, 0.06, 0.16], "600 K": [-0.26, -0.14, -0.02, 0.13], "900 K": [-0.47, -0.29, -0.11, 0.08]}, "conductivity_mass_in_electron_masses": {"300 K": [1.1, 1.1, 1.4, 3.7], "600 K": [2.4, 2.4, 2.7, 4.9], "900 K": [4.3, 4.3, 4.6, 6.5]}, "seebeck_mass_in_electron_masses": {"300 K": [0.98, 0.98, 1.1, 1.7], "600 K": [1.5, 1.5, 1.5, 1.8], "900 K": [1.8, 1.8, 1.8, 1.9]}, "highest_power_factor_over_relaxation_time_1e10_W_per_m_K2_s": {"300 K": 3.7, "600 K": 7.5, "900 K": 9.4}, "doping_at_that_power_factor_per_cm3": {"300 K": 2e+20, "600 K": 3e+20, "900 K": 6e+20}, "seebeck_coefficient_at_that_power_factor_microvolt_per_K": {"300 K": -116, "600 K": -170, "900 K": -182}, "gap_of_these_bands_eV": 4.85}, "structure": {"cell": {"a": 9.018, "c": 5.25}, "sites": [["Al", "2b", "1/3", "2/3", 0], ["I", "6c", 0.0226, 0.3355, 0.6416], ["O", "6c", 0.0423, 0.2161, 0.8982], ["O", "6c", 0.132, 0.5498, 0.7941], ["O", "6c", 0.1935, 0.7103, 0.2218]], "relaxed_in": "r²SCAN", "starting_structure": "a calculated one from the Materials Project"}, "ground_state": {"method": "r²SCAN", "program": "dft", "energy_above_hull_meV_per_atom": 0, "magnetic_order": "none"}, "notes_on_the_results": {"notes": ["The bands are r²SCAN's, corrected by a fit to HSE06's own levels at 36 k-points. Near the edges the fit misses a point that is left out of it by about 4 meV, on average.", "The bands have a gap of 4.85 eV, against a gap of 3.92 eV in r²SCAN with spin–orbit coupling.", "Within 0.3 eV of their bottom, the conduction bands have minima at Γ (one valley), at a point near k = (0.02, 0.21, 0.31) (2 valleys, in one spin–orbit branch, 0.14 eV higher), at a point near k = (0.5, 0, 0.29) (6 valleys, in one spin–orbit branch, 0.22 eV higher), at a point near k = (0.33, 0.33, 0.21) (4 valleys, in one spin–orbit branch, 0.24 eV higher) and further off at other points. Here k is in the reciprocal axes of the conventional cell. Valleys with a barrier of under 15 meV between them count as one. Where the coupling parts the spins, a valley that is named for a point may lie beside it.", "The remaining notes are on the crystal's structure and ground state.", "An estimate puts this formula's other structure higher. It rests on a stored DFT result in the DFT code's r²SCAN+rVV10, shifted by a fit to the scale of the DFT code's r²SCAN. Only the shift depends on a structure that a learned potential relaxed."]}, "run_times": {"this_property": ["r²SCAN+SOC single point with band energies, 5 runs (26 atoms, 45 k-points): from 14 s (bands at 3 k-points) to 2.0 min (bands at 54 k-points) on 16 vCPUs, summing to 4.7 min.", "Gaussian-process model of a hybrid's correction to the bands, 3 runs: 1 s each on 4 vCPUs (AMD EPYC), summing to 3 s.", "HSE06+SOC single point with band energies, 5 runs (26 atoms, 16 k-points, bands at 6 k-points, light settings): 4.4 to 6.2 min each on 32 vCPUs (Intel Xeon), summing to 26 min.", "BoltzTraP2, band interpolation and Boltzmann transport (26 atoms, 46 bands, 36 irreducible k-points): 8 s on 4 vCPUs (AMD EPYC).", "BoltzTraP2, band interpolation and search for valleys (26 atoms, 46 bands, 36 irreducible k-points): 3 s on 4 vCPUs (AMD EPYC).", "Together these used 15 vCPU-hours."]}}